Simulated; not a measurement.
{"formula": "Sr3Ga2O6", "space_group": "I4/mmm", "property": "point defect", "of": {"defect": "interstitial H"}, "method": {"name": "DD-RSH-CAM supercell at one k-point, with the atoms held where r²SCAN left them after a search in PBEsol, and corrected for its size", "program": "VASP 6.6.1, with our DFT code for the band gap and the permittivities, and pydefect 0.10.1 for the correction", "known_error": "Hydrogen's levels were 0.13 eV from measured ones on average in eight semiconductors."}, "notes": ["Charges from +1 to −1 were calculated, in a supercell of 99 atoms whose images lie 11.6 Å apart. There, at one mean-value k-point, away from Γ, VASP relaxed eleven defect structures with PBEsol, and then, with r²SCAN, the best at each charge that the defect held. A relaxation stops, often at its first step in the second functional, once it is predicted to gain under 4 meV more in the first or 8 meV in the second, and that gain is counted. One that runs out of steps may have up to 50 meV left. The size correction (after Kumagai and Oba) uses a static permittivity of 11.2 to 17.3 by axis.", "Only its likeliest places were calculated, so a lower one may have been missed. Only the nearest neighbours are listed, so longer bonds may be left out.", "In our tests on nine oxides of Zn, Cd or main-group metals, DD-RSH-CAM's gap was always wider than the measured one, by 0.7 eV on average. So this gap may be too wide, and levels may lie nearer one edge or both than is given.", "The remaining notes are on the crystal's structure and ground state.", "The gap in r²SCAN is typically 20 to 30% too narrow, by our tests."], "structure": {"cell": {"a": 3.851, "c": 20.169}, "sites": [["Sr", "2a", 0, 0, 0], ["Sr", "4e", 0, 0, 0.1816], ["Ga", "4e", 0, 0, 0.3962], ["O", "4e", 0, 0, 0.3037], ["O", "8g", 0, 0.5, 0.0845]], "relaxed_in": "r²SCAN", "starting_structure": "a calculated one from the Open Quantum Materials Database"}, "values": {"host_band_gap_eV": 4.33, "stable_charges": [1, -1], "transition_levels": [{"charges": "+1/-1", "above_valence_band_eV": 3.16, "below_conduction_band_eV": 1.17}]}, "ground_state": {"method": "r²SCAN", "program": "our DFT code", "energy_above_hull_meV_per_atom": 16, "magnetic_order": "none"}, "notes_on_the_results": {"notes": ["VASP then ran DD-RSH-CAM on two of the defect's structures and on the perfect cell, with the atoms held. Those are the states that were stable in r²SCAN or might become so, and the hybrid hasn't tested any other charge. The valence-band top is the perfect cell's highest level, moved by r²SCAN's step from its k-point to the true top, and the gap of 4.3 eV is DD-RSH-CAM's by our DFT code. DD-RSH-CAM's share of exact exchange falls from 100% at short range to 26% at long range, which is the inverse of the crystal's electronic permittivity, and is half way between at 0.3 Å.", "As the Fermi level rises through the gap, the defect's charge goes from +1 to −1. (+1/−1) lies 3.16 eV above the valence-band top and 1.17 eV below the conduction-band bottom. It takes more than one electron at once (negative U), and there the charge 0 lies 1.15 eV higher by a hydrogen-like estimate.", "Counting from the valence-band top, the study from r²SCAN's energies, in HSE06's gap of 2.8 eV, has (+1/−1) at 1.98 eV. That puts (+1/−1) 0.87 eV below HSE06's conduction-band bottom.", "At a charge of +1, it has 1 O at 0.97 Å. At a charge of −1, it has 2 Ga at 1.93 Å and 4 Sr at 2.68 Å."]}, "run_times": {"this_property": ["Our DFT code, r²SCAN DFPT permittivity and Born charges with their ground state (11 atoms, 100 k-points, further k-points of its own for the field's response): 11 s on 16 vCPUs (AMD EPYC).", "Our DFT code, RPA@r²SCAN dielectric matrix at one q-point with its ground state (11 atoms, 9 k-points, 1,342 empty bands, 150 eV screening cutoff): 22 s on 16 vCPUs (AMD EPYC).", "Our DFT code, DD-RSH-CAM single point (11 atoms, 72 k-points): 24 s on 16 vCPUs (AMD EPYC).", "Our DFT code, DD-RSH-CAM's screened stand-in single point with band energies (11 atoms, 72 k-points, bands at 1 k-point): 26 s on 16 vCPUs (AMD EPYC).", "Our DFT code, r²SCAN single point (11 atoms, 72 k-points): 7 s on 4 vCPUs (AMD EPYC).", "Our DFT code, HSE06 single point with band energies (11 atoms, 72 k-points, bands at 1 k-point): 27 s on 16 vCPUs (AMD EPYC).", "Our DFT code, r²SCAN single point with band energies (11 atoms, 144 k-points, bands at 4 k-points): 6 s on 4 vCPUs (AMD EPYC).", "Our DFT code, r²SCAN DFPT Γ-point phonons, permittivity and Born charges with their ground state (11 atoms, 100 k-points, further k-points of its own for the field's response): 22 s on 16 vCPUs (AMD EPYC).", "pydefect, finite-size charge corrections, 13 runs: 2 to 3 s each on 4 vCPUs, summing to 30 s.", "Its runs, timed or not, include those on the perfect crystal, and the semilocal search for the defect's structures."]}}